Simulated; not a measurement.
{"series": "A free film of HfO2, 6 layers of cations thick, with 4 in each, at its crystal's own lattice, with 2 × (H2O taken up) on each face of the cell, doped with 1 × (2 Al for Hf and 1 O vacancy) in the cell", "what_changes": "the phase and its face", "about": "These values are gathered from the members' own records, and the series may have further members that aren't given here. A pair of members is compared in the methods that have both. The methods disagree on it if two put it in opposite orders, each by more than any stated margin, and it's otherwise too close to tell if one is within that margin. Signs are counted likewise. A percentage is null where the mean size is within the margin. Agreement between methods doesn't show that they're right.", "quantities": [{"quantity": "the segregation energy from the middle to the top layer, in eV for each atom of the first-named dopant", "methods_and_checks": ["Single points, in VASP unless another code is named, on r²SCAN+rVV10 structures that the learned potential PET-MAD searched, at 0 K with static nuclei. One-shot HSE06 is HSE06's energy and levels on r²SCAN+rVV10's orbitals, without self-consistency. Each member is in the lowest form that was found to keep its phase and its dopants' depth, and their sites in those needn't be alike. r²SCAN+rVV10's segregation energies, against 4 estimated from annealed surfaces (Y in ZrO2 and Al2O3, Ca in MgO and Mg in Al2O3): 143% off on average (our mark is 50%), and 3 are too large in size; 4 of 4 have the right sign. This missed our marks. Their trends across dopants, and the solution energies, are unchecked. A search with twice the effort, from another seed, found a lower form, by over 0.05 eV a cell, in 3 of 35 of the dopants' depths that keep their phase. The largest gain was 1.05 eV a cell, or 70% of their mean solution energy."], "members": [{"member": "monoclinic (P2₁/c), (-111)", "note": "Its record lists doubts.", "r²SCAN+rVV10": -1.175, "r²SCAN": -1.113, "PBEsol": -1.009, "LDA": -1.12, "one-shot HSE06": -1.091}, {"member": "tetragonal (P4₂/nmc), (101)", "note": "The film leaves its phase with the dopants in the second layer, so no value here counts from that. The undoped film may have such a lower form too, whether or not its own record has found one, so this doesn't show that the dopants cause it.", "r²SCAN+rVV10": -0.428, "r²SCAN": -0.517, "PBEsol": -0.288, "LDA": -0.066, "one-shot HSE06": -0.561}], "agreement": {"margin": 0.03, "all methods": {"on_each_member's_sign": {"agree": 2, "disagree": 0}, "on_each_pair's_order": {"agree": 1, "disagree": 0}}, "r²SCAN against r²SCAN+rVV10": {"on_each_member's_sign": {"agree": 2, "disagree": 0}, "on_each_pair's_order": {"agree": 1, "disagree": 0}, "mean_difference": -0.0135, "mean_absolute_difference_as_percent_of_the_mean_size": 9.4, "mean_absolute_difference_in_changes_between_members_as_percent_of_their_mean_size": 20.2}, "PBEsol against r²SCAN+rVV10": {"on_each_member's_sign": {"agree": 2, "disagree": 0}, "on_each_pair's_order": {"agree": 1, "disagree": 0}, "mean_difference": 0.153, "mean_absolute_difference_as_percent_of_the_mean_size": 19.1, "mean_absolute_difference_in_changes_between_members_as_percent_of_their_mean_size": 3.5}, "LDA against r²SCAN+rVV10": {"on_each_member's_sign": {"agree": 2, "disagree": 0}, "on_each_pair's_order": {"agree": 1, "disagree": 0}, "mean_difference": 0.208, "mean_absolute_difference_as_percent_of_the_mean_size": 26.0, "mean_absolute_difference_in_changes_between_members_as_percent_of_their_mean_size": 41.1}, "one-shot HSE06 against r²SCAN+rVV10": {"on_each_member's_sign": {"agree": 2, "disagree": 0}, "on_each_pair's_order": {"agree": 1, "disagree": 0}, "mean_difference": -0.0245, "mean_absolute_difference_as_percent_of_the_mean_size": 13.5, "mean_absolute_difference_in_changes_between_members_as_percent_of_their_mean_size": 29.0}}}, {"quantity": "the solution energy in the middle, against the dopants' and the host's own compounds, in eV for each atom of the first-named dopant", "methods_and_checks": ["Single points, in VASP unless another code is named, on r²SCAN+rVV10 structures that the learned potential PET-MAD searched, at 0 K with static nuclei. One-shot HSE06 is HSE06's energy and levels on r²SCAN+rVV10's orbitals, without self-consistency. Each member is in the lowest form that was found to keep its phase and its dopants' depth, and their sites in those needn't be alike. r²SCAN+rVV10's segregation energies, against 4 estimated from annealed surfaces (Y in ZrO2 and Al2O3, Ca in MgO and Mg in Al2O3): 143% off on average (our mark is 50%), and 3 are too large in size; 4 of 4 have the right sign. This missed our marks. Their trends across dopants, and the solution energies, are unchecked. A search with twice the effort, from another seed, found a lower form, by over 0.05 eV a cell, in 3 of 35 of the dopants' depths that keep their phase. The largest gain was 1.05 eV a cell, or 70% of their mean solution energy."], "members": [{"member": "monoclinic (P2₁/c), (-111)", "note": "Its record lists doubts.", "r²SCAN+rVV10": 1.584, "r²SCAN": 1.493, "PBEsol": 1.431, "LDA": 1.564, "one-shot HSE06": 1.438}, {"member": "tetragonal (P4₂/nmc), (101)", "note": "The film leaves its phase with the dopants in the second layer, so no value here counts from that. The undoped film may have such a lower form too, whether or not its own record has found one, so this doesn't show that the dopants cause it.", "r²SCAN+rVV10": 0.633, "r²SCAN": 0.585, "PBEsol": 0.557, "LDA": 0.607, "one-shot HSE06": 0.567}], "agreement": {"margin": 0.03, "all methods": {"on_each_member's_sign": {"agree": 2, "disagree": 0}, "on_each_pair's_order": {"agree": 1, "disagree": 0}}, "r²SCAN against r²SCAN+rVV10": {"on_each_member's_sign": {"agree": 2, "disagree": 0}, "on_each_pair's_order": {"agree": 1, "disagree": 0}, "mean_difference": -0.0695, "mean_absolute_difference_as_percent_of_the_mean_size": 6.3, "mean_absolute_difference_in_changes_between_members_as_percent_of_their_mean_size": 4.5}, "PBEsol against r²SCAN+rVV10": {"on_each_member's_sign": {"agree": 2, "disagree": 0}, "on_each_pair's_order": {"agree": 1, "disagree": 0}, "mean_difference": -0.114, "mean_absolute_difference_as_percent_of_the_mean_size": 10.3, "mean_absolute_difference_in_changes_between_members_as_percent_of_their_mean_size": 8.1}, "LDA against r²SCAN+rVV10": {"on_each_member's_sign": {"agree": 2, "disagree": 0}, "on_each_pair's_order": {"agree": 1, "disagree": 0}, "mean_difference": -0.023, "mean_absolute_difference_as_percent_of_the_mean_size": 2.1, "mean_absolute_difference_in_changes_between_members_as_percent_of_their_mean_size": 0.6}, "one-shot HSE06 against r²SCAN+rVV10": {"on_each_member's_sign": {"agree": 2, "disagree": 0}, "on_each_pair's_order": {"agree": 1, "disagree": 0}, "mean_difference": -0.106, "mean_absolute_difference_as_percent_of_the_mean_size": 9.6, "mean_absolute_difference_in_changes_between_members_as_percent_of_their_mean_size": 8.4}}}, {"quantity": "the solution energy in the top layer, against the dopants' and the host's own compounds, in eV for each atom of the first-named dopant", "methods_and_checks": ["Single points, in VASP unless another code is named, on r²SCAN+rVV10 structures that the learned potential PET-MAD searched, at 0 K with static nuclei. One-shot HSE06 is HSE06's energy and levels on r²SCAN+rVV10's orbitals, without self-consistency. Each member is in the lowest form that was found to keep its phase and its dopants' depth, and their sites in those needn't be alike. r²SCAN+rVV10's segregation energies, against 4 estimated from annealed surfaces (Y in ZrO2 and Al2O3, Ca in MgO and Mg in Al2O3): 143% off on average (our mark is 50%), and 3 are too large in size; 4 of 4 have the right sign. This missed our marks. Their trends across dopants, and the solution energies, are unchecked. A search with twice the effort, from another seed, found a lower form, by over 0.05 eV a cell, in 3 of 35 of the dopants' depths that keep their phase. The largest gain was 1.05 eV a cell, or 70% of their mean solution energy."], "members": [{"member": "monoclinic (P2₁/c), (-111)", "note": "Its record lists doubts.", "r²SCAN+rVV10": 0.409, "r²SCAN": 0.381, "PBEsol": 0.422, "LDA": 0.445, "one-shot HSE06": 0.347}, {"member": "tetragonal (P4₂/nmc), (101)", "note": "The film leaves its phase with the dopants in the second layer, so no value here counts from that. The undoped film may have such a lower form too, whether or not its own record has found one, so this doesn't show that the dopants cause it.", "r²SCAN+rVV10": 0.205, "r²SCAN": 0.068, "PBEsol": 0.269, "LDA": 0.541, "one-shot HSE06": 0.005}], "agreement": {"margin": 0.03, "all methods": {"on_each_member's_sign": {"agree": 1, "disagree": 0, "too_close_to_tell": 1}, "on_each_pair's_order": {"agree": 0, "disagree": 1}}, "r²SCAN against r²SCAN+rVV10": {"on_each_member's_sign": {"agree": 2, "disagree": 0}, "on_each_pair's_order": {"agree": 1, "disagree": 0}, "mean_difference": -0.0825, "mean_absolute_difference_as_percent_of_the_mean_size": 26.9, "mean_absolute_difference_in_changes_between_members_as_percent_of_their_mean_size": 53.4}, "PBEsol against r²SCAN+rVV10": {"on_each_member's_sign": {"agree": 2, "disagree": 0}, "on_each_pair's_order": {"agree": 1, "disagree": 0}, "mean_difference": 0.0385, "mean_absolute_difference_as_percent_of_the_mean_size": 12.5, "mean_absolute_difference_in_changes_between_members_as_percent_of_their_mean_size": 25.0}, "LDA against r²SCAN+rVV10": {"on_each_member's_sign": {"agree": 2, "disagree": 0}, "on_each_pair's_order": {"agree": 0, "disagree": 1}, "mean_difference": 0.186, "mean_absolute_difference_as_percent_of_the_mean_size": 60.6, "mean_absolute_difference_in_changes_between_members_as_percent_of_their_mean_size": 147.1}, "one-shot HSE06 against r²SCAN+rVV10": {"on_each_member's_sign": {"agree": 1, "disagree": 0, "too_close_to_tell": 1}, "on_each_pair's_order": {"agree": 1, "disagree": 0}, "mean_difference": -0.131, "mean_absolute_difference_as_percent_of_the_mean_size": 42.7, "mean_absolute_difference_in_changes_between_members_as_percent_of_their_mean_size": 67.6}}}, {"quantity": "the change in the top's vacuum level over the bottom's, with the dopants in the top layer, in eV", "methods_and_checks": ["Single points, in VASP unless another code is named, on r²SCAN+rVV10 structures that the learned potential PET-MAD searched, at 0 K with static nuclei. One-shot HSE06 is HSE06's energy and levels on r²SCAN+rVV10's orbitals, without self-consistency. Each member is in the lowest form that was found to keep its phase and its dopants' depth, and their sites in those needn't be alike. It hasn't been checked against measurements. A search with twice the effort, from another seed, found a lower form, by over 0.05 eV a cell, in 3 of 35 of the dopants' depths that keep their phase. The largest gain was 1.05 eV a cell, or 70% of their mean solution energy. With hydrogen on the faces, the levels depend on which of several nearly tied arrangements is lowest. In 33 of our first 94 watered films with several forms, those within 0.1 eV of each other differed by over 0.5 eV in the vacuum's step, and by up to 1.9 eV, or 30% of an ionisation energy. A doped film often has several nearly tied forms, and which is lowest can change the vacuum's step by 1 eV, or as much as its whole size."], "members": [{"member": "monoclinic (P2₁/c), (-111)", "note": "Its record lists doubts.", "r²SCAN+rVV10": -0.82, "r²SCAN": -0.82, "PBEsol": -0.78, "LDA": -0.8}, {"member": "tetragonal (P4₂/nmc), (101)", "note": "The film leaves its phase with the dopants in the second layer, so no value here counts from that. The undoped film may have such a lower form too, whether or not its own record has found one, so this doesn't show that the dopants cause it.", "r²SCAN+rVV10": -1.49, "r²SCAN": -1.49, "PBEsol": -1.36, "LDA": -1.37}], "agreement": {"margin": 0.05, "all methods": {"on_each_member's_sign": {"agree": 2, "disagree": 0}, "on_each_pair's_order": {"agree": 1, "disagree": 0}}, "r²SCAN against r²SCAN+rVV10": {"on_each_member's_sign": {"agree": 2, "disagree": 0}, "on_each_pair's_order": {"agree": 1, "disagree": 0}, "mean_difference": 0.0, "mean_absolute_difference_as_percent_of_the_mean_size": 0.0, "mean_absolute_difference_in_changes_between_members_as_percent_of_their_mean_size": 0.0}, "PBEsol against r²SCAN+rVV10": {"on_each_member's_sign": {"agree": 2, "disagree": 0}, "on_each_pair's_order": {"agree": 1, "disagree": 0}, "mean_difference": 0.085, "mean_absolute_difference_as_percent_of_the_mean_size": 7.4, "mean_absolute_difference_in_changes_between_members_as_percent_of_their_mean_size": 13.4}, "LDA against r²SCAN+rVV10": {"on_each_member's_sign": {"agree": 2, "disagree": 0}, "on_each_pair's_order": {"agree": 1, "disagree": 0}, "mean_difference": 0.07, "mean_absolute_difference_as_percent_of_the_mean_size": 6.1, "mean_absolute_difference_in_changes_between_members_as_percent_of_their_mean_size": 14.9}}}]}